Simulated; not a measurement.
{"material": "W(110) on TiO₂-ended SrTiO₃(001) (cubic perovskite structure)", "family": "metal films on oxides and halides", "design": {"metal": "W(110)", "substrate": "SrTiO3(001):TiO2"}, "interface": "W(110) on TiO₂-ended SrTiO₃(001) (cubic perovskite structure)", "metal_structure": "bcc", "model": "A clean film on a clean face, at 0 K. It is strained to a common cell with at least six of its atoms to a layer, and never to a smaller one or a multiple of that, even where the two lattices match, so it usually meets the face at many different sites. The work of adhesion is the work to part them, or twice the metal's surface energy if that is less. The contact angle follows from it by the Young–Dupré equation.", "method": "r²SCAN+rVV10 with PAW at 450 eV, in the DFT code. The learned potential PET-MAD searched for the face's reconstruction and the film's placing, and DFT relaxed the lowest that it found, with the ceramic's lower half held and the film's outer layers rigid. There is no dipole correction. Each material's crystal and surface energy, and an insulator's band edges, were calculated once beforehand, and aren't among this design's timed runs.", "check_against_measurements": {"summary": "The work of adhesion was compared with published wetting, mostly read at second hand (Harding 1970, Ogino 1973, Li 1992, Gladkikh 2015, and others). Nearly all is of liquid drops, whose works were divided by 0.78, the median ratio of the liquids' measured tensions to the calculated surface energies. On 46 pairs, changes were 0.73 J/m² off, against 0.84 for predicting none, but changes of substrate alone were no better than predicting none, and Fe, Co and Ni on silica came out about 1 J/m² too low. So the least change is supported only for a change of metal. A single contact angle, fitted to all pairs, does better, at 0.60. Pairs that reacted in the laboratory were left out, though some are allowed here, such as Ti on MgO. The angle was not scored, and the height and the barrier are unchecked. Three pairs that were found later, on Y₂O₃ and BaTiO₃, were missed by 0.4 to 0.6 J/m², and leave those figures nearly as they are. Only 16 of the listed crystals were compared, so the rest are unchecked, as are films of Sb, Bi and compounds.", "properties": {"work of adhesion": {"bar": "missed, with an error in a change of 0.73 J/m² where at most 0.45 was allowed, and 73% of signs right where 80% were needed", "least_change_taken_as_resolved": "0.8 J/m²"}}, "failed": {"a work of adhesion's change between two substrates": "an error in a change of 0.68 J/m², against a bar of 0.45 and 0.60 for predicting no change"}}, "warnings": ["A barrier below about 1 eV may be no barrier at all, since r²SCAN's Fermi level stops near its own conduction edge, which lies up to 0.8 eV below HSE06's.", "There is no Hubbard U, and no spin unless the metal is a magnet, so electrons that pass to the oxide's cations are poorly described."], "work_of_adhesion_J_per_m2": 2.17, "work_to_part_J_per_m2": 2.17, "work_to_part_before_sides_relax_J_per_m2": 3.54, "work_to_part_by_PET_MAD_J_per_m2": 1.65, "given_back_as_sides_relax_J_per_m2": {"film": 0.47, "ceramic": 0.91}, "contact_angle_degrees": 116, "metal_surface_energy_J_per_m2": 3.91, "ceramic_surface_energy_mean_of_both_faces_J_per_m2": 1.43, "first_layer_above_highest_ceramic_atom_angstrom": 2.11, "first_layer_to_nearest_ceramic_atom": {"W–Sr": {"least_angstrom": 4.28, "mean_angstrom": 4.61, "film_atoms": 9, "film_atoms_near_the_least": 6, "near_means_within_angstrom": 0.35}, "W–O": {"least_angstrom": 2.12, "mean_angstrom": 2.29, "film_atoms": 9, "film_atoms_near_the_least": 8, "near_means_within_angstrom": 0.35}, "W–Ti": {"least_angstrom": 2.51, "mean_angstrom": 2.82, "film_atoms": 9, "film_atoms_near_the_least": 7, "near_means_within_angstrom": 0.35}}, "in_the_top_angstrom_of_a_cell_of_the_bare_face": "2 O and 1 Ti", "area_angstrom2": 60.7, "film_principal_strains": [0.0066, -0.051], "angle_as_laid_between_film_shortest_in_plane_bond_and_face_shortest_repeat_degrees": 0.0, "k_mesh": [3, 3, 1], "electron_barrier_with_HSE06_edges_eV": 0.15, "ceramic_HSE06_gap_on_its_mesh_eV": 3.36, "barrier_range_over_the_middle_atoms_eV": 0.38, "barrier_definition": "The bulk's HSE06 conduction edge, lined up on the electrostatic potential at the slab's middle atoms, less the slab's r²SCAN+rVV10 Fermi level. The range is the span of those atoms' line-ups. That span is between single sites of a thin, relaxed slab, and isn't the mean's error. In 173 test designs the innermost atoms alone moved the mean by at most about 0.25 eV.", "bulk_HSE06_and_r2SCAN_edges_seconds_on_16_CPUs": 19, "structure_relaxed_by_PET_MAD": {"cell_angstrom": [[7.794, 0.0, 0.0], [0.0, 7.794, 0.0], [0.0, 0.0, 29.891]], "elements": ["Sr", "Sr", "Sr", "Sr", "O", "O", "O", "O", "Ti", "Ti", "Ti", "Ti", "O", "O", "O", "O", "O", "O", "O", "O", "Sr", "Sr", "Sr", "Sr", "O", "O", "O", "O", "Ti", "Ti", "Ti", "Ti", "O", "O", "O", "O", "O", "O", "O", "O", "Sr", "Sr", "Sr", "Sr", "O", "O", "O", "O", "Ti", "Ti", "Ti", "Ti", "O", "O", "O", "O", "O", "O", "O", "O", "W", "W", "W", "W", "W", "W", "W", "W", "W", "W", "W", "W", "W", "W", "W", "W", "W", "W", "W", "W", "W", "W", "W", "W", "W", "W", "W", "W", "W", "W", "W", "W", "W", "W", "W", "W"], "positions_angstrom": [[0.001, 0.001, 5.688], [0.001, 3.898, 5.688], [3.898, 0.001, 5.688], [3.898, 3.898, 5.688], [1.948, 1.948, 5.5], [1.948, 5.846, 5.5], [5.845, 1.948, 5.5], [5.845, 5.846, 5.5], [1.95, 1.949, 7.4], [1.95, 5.846, 7.4], [5.847, 1.949, 7.4], [5.847, 5.846, 7.4], [0.0, 1.949, 7.446], [0.0, 5.846, 7.446], [3.897, 1.949, 7.446], [3.897, 5.846, 7.446], [1.95, 0.0, 7.447], [1.95, 3.897, 7.447], [5.847, 0.0, 7.447], [5.847, 3.897, 7.447], [0.0, 0.0, 9.417], [0.0, 3.897, 9.417], [3.897, 0.0, 9.417], [3.897, 3.897, 9.417], [1.948, 1.948, 9.417], [1.948, 5.846, 9.417], [5.846, 1.948, 9.417], [5.846, 5.846, 9.417], [1.934, 1.949, 11.338], [1.935, 5.847, 11.328], [5.838, 1.949, 11.319], [5.841, 5.846, 11.338], [-0.004, 2.005, 11.371], [-0.005, 5.79, 11.394], [3.909, 1.893, 11.376], [3.912, 5.9, 11.393], [1.899, -0.004, 11.37], [2.007, 3.901, 11.37], [5.906, -0.006, 11.402], [5.794, 3.904, 11.393], [-0.03, 7.783, 13.283], [-0.043, 3.898, 13.261], [3.916, 7.787, 13.226], [3.898, 3.92, 13.234], [1.949, 1.944, 13.325], [1.96, 5.847, 13.334], [5.855, 1.957, 13.352], [5.859, 5.837, 13.466], [1.942, 1.942, 15.269], [1.956, 5.843, 15.255], [5.765, 1.967, 15.267], [5.814, 5.845, 15.468], [7.904, 1.477, 15.417], [7.906, 6.39, 15.467], [3.839, 2.416, 15.369], [3.847, 5.297, 15.446], [2.612, -0.035, 15.374], [1.34, 3.927, 15.375], [5.507, 0.072, 15.484], [6.244, 3.817, 15.511], [5.884, 5.848, 18.006], [3.456, 5.061, 17.521], [8.758, 4.018, 17.419], [5.736, 8.346, 17.597], [3.002, 7.677, 17.401], [8.304, 6.637, 17.525], [6.035, 3.354, 17.605], [3.485, 10.224, 17.506], [8.278, 9.261, 17.529], [7.253, 4.955, 19.965], [4.574, 4.098, 19.92], [2.01, 3.244, 19.786], [7.191, 7.596, 19.926], [4.512, 6.737, 19.962], [1.986, 5.846, 19.802], [7.187, 10.169, 19.861], [4.574, 9.318, 19.849], [1.961, 8.447, 19.787], [5.881, 5.843, 22.156], [3.283, 4.977, 22.156], [8.479, 4.111, 22.156], [5.881, 8.441, 22.156], [3.283, 7.575, 22.156], [8.479, 6.709, 22.156], [5.881, 3.245, 22.156], [3.283, 10.173, 22.156], [8.479, 9.307, 22.156], [7.18, 4.977, 24.391], [4.582, 4.111, 24.391], [1.984, 3.245, 24.391], [7.18, 7.575, 24.391], [4.582, 6.709, 24.391], [1.984, 5.843, 24.391], [7.18, 10.173, 24.391], [4.582, 9.307, 24.391], [1.984, 8.441, 24.391]]}, "structure_relaxed_by_DFT": {"cell_angstrom": [[7.794, 0.0, 0.0], [0.0, 7.794, 0.0], [0.0, 0.0, 29.891]], "elements": ["Sr", "Sr", "Sr", "Sr", "O", "O", "O", "O", "Ti", "Ti", "Ti", "Ti", "O", "O", "O", "O", "O", "O", "O", "O", "Sr", "Sr", "Sr", "Sr", "O", "O", "O", "O", "Ti", "Ti", "Ti", "Ti", "O", "O", "O", "O", "O", "O", "O", "O", "Sr", "Sr", "Sr", "Sr", "O", "O", "O", "O", "Ti", "Ti", "Ti", "Ti", "O", "O", "O", "O", "O", "O", "O", "O", "W", "W", "W", "W", "W", "W", "W", "W", "W", "W", "W", "W", "W", "W", "W", "W", "W", "W", "W", "W", "W", "W", "W", "W", "W", "W", "W", "W", "W", "W", "W", "W", "W", "W", "W", "W"], "positions_angstrom": [[0.001, 0.001, 5.688], [0.001, 3.898, 5.688], [3.898, 0.001, 5.688], [3.898, 3.898, 5.688], [1.948, 1.948, 5.5], [1.948, 5.846, 5.5], [5.845, 1.948, 5.5], [5.845, 5.846, 5.5], [1.95, 1.949, 7.4], [1.95, 5.846, 7.4], [5.847, 1.949, 7.4], [5.847, 5.846, 7.4], [0.0, 1.949, 7.446], [0.0, 5.846, 7.446], [3.897, 1.949, 7.446], [3.897, 5.846, 7.446], [1.95, 0.0, 7.447], [1.95, 3.897, 7.447], [5.847, 0.0, 7.447], [5.847, 3.897, 7.447], [0.0, 0.0, 9.417], [0.0, 3.897, 9.417], [3.897, 0.0, 9.417], [3.897, 3.897, 9.417], [1.948, 1.948, 9.417], [1.948, 5.846, 9.417], [5.846, 1.948, 9.417], [5.846, 5.846, 9.417], [1.942, 1.948, 11.336], [1.942, 5.847, 11.311], [5.844, 1.949, 11.306], [5.845, 5.846, 11.343], [-0.006, 2.005, 11.369], [-0.003, 5.789, 11.391], [3.904, 1.893, 11.372], [3.902, 5.902, 11.39], [1.892, -0.003, 11.37], [2.003, 3.901, 11.371], [5.901, -0.002, 11.391], [5.788, 3.9, 11.385], [-0.032, 7.793, 13.279], [-0.037, 3.889, 13.256], [3.918, 7.8, 13.234], [3.905, 3.908, 13.24], [1.949, 1.946, 13.322], [1.959, 5.848, 13.33], [5.852, 1.953, 13.336], [5.854, 5.838, 13.423], [1.935, 1.955, 15.249], [1.959, 5.848, 15.201], [5.78, 1.961, 15.226], [5.826, 5.84, 15.428], [7.902, 1.511, 15.374], [7.91, 6.378, 15.455], [3.83, 2.374, 15.342], [3.831, 5.298, 15.442], [2.603, -0.06, 15.381], [1.345, 3.944, 15.37], [5.537, 0.068, 15.45], [6.202, 3.816, 15.464], [5.888, 5.846, 17.938], [3.433, 5.018, 17.503], [8.655, 4.053, 17.442], [5.791, 8.376, 17.602], [3.113, 7.635, 17.434], [8.334, 6.672, 17.509], [5.988, 3.321, 17.605], [3.431, 10.209, 17.546], [8.336, 9.273, 17.566], [7.237, 4.959, 19.912], [4.579, 4.1, 19.894], [2.001, 3.247, 19.781], [7.193, 7.59, 19.899], [4.536, 6.731, 19.909], [1.989, 5.845, 19.782], [7.187, 10.166, 19.839], [4.585, 9.318, 19.832], [1.979, 8.442, 19.781], [5.886, 5.844, 22.126], [3.288, 4.978, 22.126], [8.484, 4.112, 22.126], [5.886, 8.443, 22.126], [3.288, 7.576, 22.126], [8.484, 6.71, 22.126], [5.886, 3.246, 22.126], [3.288, 10.175, 22.126], [8.484, 9.309, 22.126], [7.185, 4.978, 24.361], [4.587, 4.112, 24.361], [1.989, 3.246, 24.361], [7.185, 7.576, 24.361], [4.587, 6.71, 24.361], [1.989, 5.844, 24.361], [7.185, 10.175, 24.361], [4.587, 9.308, 24.361], [1.989, 8.442, 24.361]]}, "notes_on_the_results": {"warnings": ["The ceramic's top, from which the height is taken, is at its highest O, and 0.22 Å above the bare face's. Of the atoms in its outer 1 Å, 7 of 8 O have risen by 0.13 to 0.22 Å and 1 of 4 Ti has risen by 0.27 Å. The rest have kept their heights within 0.1 Å."]}, "run_times": ["search of a film's placings with PET-MAD (96 atoms): 124 s on 16 vCPUs (AMD EPYC).", "r²SCAN+rVV10 relaxation of a slab, 5 runs (36 to 96 atoms): 27 to 333 s each on 16 vCPUs (AMD EPYC).", "r²SCAN+rVV10 levels of a slab (96 atoms): 51 s on 16 vCPUs (AMD EPYC)."]}